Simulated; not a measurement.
{"formula": "KI", "space_group": "Fm-3m", "property": "an insulator's optical gap, which is its quasiparticle gap less the exciton's binding", "method": {"name": "G₀W₀ with the Bethe–Salpeter equation, starting from the crystal as relaxed in r²SCAN+rVV10", "program": "dft", "as_run": ["Optical gap by G₀W₀ and the Bethe–Salpeter equation, in the DFT code, from r²SCAN's states on its structure from r²SCAN+rVV10. Spin–orbit coupling, phonons and the ions' screening are left out."], "by_quantity": ["optical gap: G₀W₀ and the Bethe–Salpeter equation, for the lowest exciton, which may be dark or indirect"], "in_general": "The lowest singlet exciton's binding energy is taken off G₀W₀'s gap from r²SCAN, which copper can make 1 eV too low. Spin–orbit coupling, phonons and the ions' screening are left out. The result missed 45 measured optical gaps above 3 eV by 0.4 eV on average, against HSE06's 0.8. It was 0.3 eV too high in d⁰ and f⁰ oxides under 5 eV, probably partly because our basis is incomplete, and averaged 0.3 too low above 5 eV. The DFT code calculates the quasiparticle levels and solves the equation. Our own scripts extrapolate both in k-points and basis, subtract the binding from the gap, and use the Wannier–Mott formula for an exciton that is too wide.", "caveats": ["No parameter was fitted to measurement, but r²SCAN is G₀W₀'s usual start here because it came nearest to measured gaps in tests, which may have included this crystal."]}, "notes": ["Optical gap by G₀W₀ and the Bethe–Salpeter equation, in the DFT code, from r²SCAN's states on its structure from r²SCAN+rVV10. Spin–orbit coupling, phonons and the ions' screening are left out."], "values": {"optical_gap_by_G₀W₀_and_the_Bethe–Salpeter_equation_in_eV": 5.93, "energy_of_the_lowest_direct_exciton_by_G₀W₀_and_the_Bethe–Salpeter_equation_in_eV": 5.93, "excess_of_the_least_direct_gap_over_the_band_gap_by_G₀W₀_before_the_exciton_in_eV": 0, "binding_energy_of_the_exciton_that_the_optical_gap_counts_in_eV": 0.65, "band_gap_by_G₀W₀_before_the_exciton_in_eV": 6.58, "is_found_to_have_a_dark_or_weak_lowest_exciton_with_no_bright_line_within_0.4_eV_(counted_as_no_if_its_brightness_isn't_calculated)": false}, "structure": {"cell": {"a": 7.006}, "sites": [["K", "4a", 0, 0, 0], ["I", "4b", 0.5, 0.5, 0.5]], "relaxed_in": "r²SCAN+rVV10", "starting_structure": "a measured one from the Crystallography Open Database"}, "notes_on_the_results": {"notes": ["Band gap by G₀W₀: 6.58 eV, direct, at Γ.", "On r²SCAN's bands, all moved by one shift, the equation binds the lowest singlet exciton by 0.70 eV below the least direct gap, with an electronic permittivity of 2.48 in the random-phase approximation, after numerical corrections to the 0.70 and 0.68 eV that meshes of 343 and 729 k-points give. On G₀W₀'s own levels, by a run on a coarse mesh, that becomes 0.65 eV.", "The lowest singlet (3 states alike) is bright.", "Optical gap: 5.93 eV, with a numerical error of about 0.06 eV.", "Spin–orbit coupling narrows r²SCAN's gap by 0.32 eV, which isn't included."], "on_the_method": {"uncertainty_of_the_calculation": {"optical gap": "0.06 eV"}}}, "run_times": {"this_calculation": ["G₀W₀@r²SCAN quasiparticle energies with their ground state, 6 runs (2 atoms): from 3 s (2×2×2 k-mesh, 208 bands, 100 eV screening cutoff) to 5.3 min (2×2×2 k-mesh, 1,574 bands, 400 eV screening cutoff) on 4 vCPUs (Intel Xeon), summing to 6.7 min.", "r²SCAN+rVV10 single point with band energies (2 atoms, 5×5×5 k-mesh, bands at 7 k-points): 7 s on 4 vCPUs (Intel Xeon).", "r²SCAN single point, 2 runs (2 atoms): 1 s (5×5×5 k-mesh) and 1 s (432 k-points) on 4 vCPUs (Intel Xeon).", "r²SCAN single point with band energies, 4 runs (2 atoms): from 2 s (5×5×5 k-mesh, bands at 2 k-points) to 7 s (5×5×5 k-mesh, bands at 47 k-points) on 4 vCPUs (Intel Xeon), summing to 13 s.", "r²SCAN DFPT permittivity and Born charges with their ground state (2 atoms, 5×5×5 k-mesh, 6×6×6 k-mesh for the field's response in a reduced basis, 10×10×10 k-mesh for the sum of the electric susceptibility): 26 s on 4 vCPUs (Intel Xeon).", "BSE@r²SCAN singlet and triplet excitons with their ground state and RPA screening, 5 runs (2 atoms): from 2 s (4×4×4 k-mesh, 3 valence and 2 conduction bands, 69 empty bands in the screening, 50 eV screening cutoff) to 35 s (9×9×9 k-mesh, 3 valence and 2 conduction bands, 69 empty bands in the screening, 50 eV screening cutoff) on 16 vCPUs, summing to 57 s.", "BSE@G₀W₀@r²SCAN singlet exciton with its quasiparticle energies and ground state (2 atoms, 7×7×7 k-mesh, 3 valence and 2 conduction bands, 195 empty bands in the screening, 100 eV screening cutoff): 54 s on 16 vCPUs (AMD EPYC).", "r²SCAN+SOC single point with band energies (2 atoms, 5×5×5 k-mesh, with a search for the band edges over many further k-points): 20 s on 4 vCPUs (Intel Xeon).", "Together these used 61 vCPU-minutes."]}}